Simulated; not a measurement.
{"formula": "Ba2Zn4GaSi3", "space_group": "P-4m2", "property": "vacancy", "of": {"defect": "Ba vacancy", "charge": 0}, "method": {"name": "r²SCAN supercell, relaxed in a fixed cell", "program": "dft", "known_error": "In 25 pure metals the vacancy's energy was 0.3 eV from the measured one on average and up to 1.1 eV off; no alloy or metallic compound was checked, and of magnetic compounds only two oxides, whose O vacancies were 0.3 and 0.9 eV too high."}, "notes": ["It is in a supercell of 50 atoms that repeats every 9.9 Å.", "Its cell was run without spin, so no moment was looked for.", "In the compound the chemical potential of Ba is at most its element's, and wherever it is lower, the vacancy costs less by as much."], "values": {"formation_energy_with_its_atom_put_in_its_element_eV": 3.68, "the_same_with_no_atom_moved_eV": 3.87, "element_as": "bcc Ba (space group Im-3m)", "change_of_net_moment_muB": null}, "structure": {"cell": {"a": 4.416, "c": 10.658}, "sites": [["Ba", "2g", 0, 0.5, 0.2448], ["Zn", "1a", 0, 0, 0], ["Zn", "1b", 0.5, 0.5, 0], ["Zn", "2g", 0, 0.5, 0.6319], ["Ga", "1c", 0.5, 0.5, 0.5], ["Si", "1d", 0, 0, 0.5], ["Si", "2g", 0, 0.5, 0.8725]], "relaxed_in": "r²SCAN", "starting_structure": "a calculated one from the Alexandria database"}, "ground_state": {"method": "r²SCAN", "program": "dft", "energy_above_hull_meV_per_atom": 33, "magnetic_order": "none"}, "notes_on_the_results": {"notes": ["Relaxing moves the nearest atoms: 7 Si by between 0.06 Å inwards and 0.07 Å outwards; 8 Zn by 0.11 Å inwards on average; 2 Ga by 0.12 Å inwards.", "A learned potential (PET-OMat) gave DFT its first guess, and found no other low minimum by pushing the atoms around this vacancy."]}, "run_times": {"this_property": ["The learned potential PET-OMat, relaxations of a supercell with a vacancy (49 atoms, 1 defect position): 32 s on 16 vCPUs (AMD EPYC).", "r²SCAN relaxation in a fixed cell, 2 runs (18 k-points): 26 s (50 atoms, 4 steps) and 36 s (49 atoms, 5 steps) on 16 vCPUs (AMD EPYC).", "r²SCAN single point, 2 runs (10 atoms): 16 s (90 k-points) and 1.7 min (720 k-points) on 4 vCPUs (Intel Xeon).", "r²SCAN single point, 2 runs (49 atoms): 42 s (18 k-points) and 2.8 min (144 k-points) on 16 vCPUs.", "Together these used 90 vCPU-minutes.", "Its runs, timed or not, include those on the perfect crystal, but not any shared ones behind its element's energy."]}}